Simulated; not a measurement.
{"formula": "WMnIr6", "space_group": "P-6m2", "property": "relaxed structure and formation energy", "method": {"name": "r²SCAN", "program": "dft", "known_error": "On magnetic metals in our tests, it missed measured formation enthalpies by 0.08 eV per atom and volumes by 2% on average. Its competing phases and elements may have used any of our builds. Put on one zero, their energies agreed within 0.13 meV per atom in nine of ten, but about one magnetic run in fifty ended in another state."}, "notes": ["A learned potential took the relaxation's first steps, and DFT finished it. No distortion of lower symmetry was looked for, except any that an order of spins or orbitals brings, so the crystal may be unstable against one.", "The values with spin–orbit coupling rest on a further run, with no atom moved and the spins started along c. All the others leave it out.", "The hull is built from a list of measured and predicted phases of these elements, in the same method. Most of those were relaxed by a learned potential and then loosely by DFT, which in a few left the potential's cell as it was.", "In our tests the cohesive energies of 22 transition metals missed by 0.4 eV per atom on average, and a compound carries its elements' errors in proportion.", "The states at the Fermi level are averaged over about 0.1 eV.", "A label such as Ir1 counts that element's sites, in the structure's order.", "The formation energy is relative to bcc W, antiferromagnetic δ-Mn (lower in r²SCAN than its usual form) and fcc Ir.", "Our list of phases has no other structure of this formula, so none was compared.", "r²SCAN can give a metal moments that are too large, or that the real one lacks, and can choose the wrong order."], "caution": "Some of these results are doubtful; see the notes after them.", "values": {"formation_energy_eV_per_atom": -0.31, "energy_above_hull_meV_per_atom": 0, "cohesive_energy_eV_per_atom": 7.05, "band_gap_eV": 0.0, "states_at_fermi_level_per_eV_per_atom": 0.53, "unenhanced_sommerfeld_coefficient_mJ_per_K2_per_mol_of_atoms": 1.24, "density_g_per_cm3": 20.31, "volume_Å3_per_atom": 14.23, "magnetic_order": "antiferromagnetic", "kind_of_order_is_decided_in_this_method": true, "net_moment_μB_per_formula_unit": 0.0, "formation_energy_with_spin_orbit_eV_per_atom": -0.306, "band_gap_with_spin_orbit_eV": 0.0, "states_at_fermi_level_with_spin_orbit_per_eV_per_atom": 0.53, "dimensions_of_bonding": 3, "is_polar": false, "nearest_neighbours_Å": {"Mn–Ir": 2.69, "Ir–Ir": 2.7, "W–Ir": 2.7}, "neighbours": {"W": "12 Ir (6 at 2.70 and 6 at 2.74 Å) [anticuboctahedron]", "Mn": "12 Ir (6 at 2.69 and 6 at 2.74 Å) [anticuboctahedron]", "Ir1": "2 Mn at 2.69 Å, 8 Ir (4 at 2.70, 2 at 2.72 and 2 at 2.76 Å) and 2 W at 2.74 Å [anticuboctahedron]", "Ir2": "8 Ir (4 at 2.70, 2 at 2.72 and 2 at 2.76 Å), 2 W at 2.70 Å and 2 Mn at 2.74 Å [anticuboctahedron]"}, "shortest_distances_of_other_pairs_Å": {"W–Mn": 3.85}, "lowest_mixture_of_other_formulas": [{"formula": "WIr3", "space_group": "P6_3/mmc", "share_of_atoms": 0.5, "formation_energy_eV_per_atom": -0.367, "structure_is_from": "the Materials Project"}, {"formula": "MnIr7", "space_group": "Fm-3m", "share_of_atoms": 0.333, "formation_energy_eV_per_atom": -0.144, "structure_is_from": "Alexandria"}, {"formula": "MnIr", "space_group": "P4/mmm", "share_of_atoms": 0.167, "formation_energy_eV_per_atom": -0.471, "structure_is_by_analogy": true}], "energy_above_that_mixture_meV_per_atom": 0}, "structure": {"cell": {"a": 5.484, "c": 4.37}, "sites": [["W", "1a", 0, 0, 0], ["Mn", "1d", "1/3", "2/3", 0.5], ["Ir", "3j", 0.4989, 0.5011, 0], ["Ir", "3k", 0.8322, 0.1678, 0.5]], "relaxed_in": "r²SCAN", "before_relaxation": {"source": "a calculated one from the Open Quantum Materials Database", "space_group": "P-6m2", "cell": {"a": 5.508, "c": 4.386}, "sites": [["W", "1a", 0, 0, 0], ["Mn", "1d", "1/3", "2/3", 0.5], ["Ir", "3j", 0.4984, 0.5016, 0], ["Ir", "3k", 0.8321, 0.1679, 0.5]]}}, "notes_on_the_results": {"notes": ["A non-collinear magnetic order, of which none was calculated, is likely to be lower."]}, "run_times": {"relaxation_and_ground_state": ["The learned potential PET-OMat, first guess at the structure, which DFT may not use (8 atoms): 5 s on 4 vCPUs (Intel Xeon).", "r²SCAN single point, 5 runs (spin-polarised): from 16 s (8 atoms, 392 k-points, light settings) to 50 s (8 atoms, 891 k-points) on 4 vCPUs (Intel Xeon), summing to 2.4 min.", "r²SCAN single point, 4 runs (16 atoms, spin-polarised): from 8 s to 27 s (both of those: 192 k-points, light settings) on 16 vCPUs, summing to 71 s.", "r²SCAN relaxation, 2 runs (spin-polarised): 10 s (8 atoms, 441 k-points, 5 steps) and 22 s (16 atoms, 180 k-points, 4 steps) on 16 vCPUs (Intel Xeon).", "r²SCAN single point with band energies (16 atoms, 392 k-points, bands at 192 k-points, spin-polarised): 92 s on 16 vCPUs (Intel Xeon).", "r²SCAN single point with density of states (16 atoms, 96 k-points, 768-point k-mesh for the density of states, spin-polarised): 56 s on 16 vCPUs (Intel Xeon).", "r²SCAN+SOC single point with density of states (16 atoms, 96 k-points, 768-point k-mesh for the density of states): 46 s on 16 vCPUs (AMD EPYC).", "Together these used 89 vCPU-minutes."]}}